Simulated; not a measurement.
{"formula": "RuOsTe4", "space_group": "P2/m", "property": "refractive index and optical absorption", "method": {"name": "r²SCAN by independent particles, moved to HSE06's gap, without excitons, local fields, phonons or spin–orbit coupling", "program": "dft", "known_error": "In our tests on 54 crystals with direct gaps over 1.2 eV, it missed the refractive index measured below the gap by 3% on average, while Abbe numbers were about a quarter too high, and absorption near the edge was often only half the measured."}, "notes": ["If p, d or f levels of Os and Te form a band edge, spin–orbit coupling mixes them, which can brighten a weak or forbidden transition, though not one that parity forbids, and can shrink the spread between polarisations.", "The onsets share the error of HSE06's gap. In our tests on 13 compounds of Ru, Rh or Os without moments, to which it gave under 2.3 eV, HSE06's gap was always wider than the measured one, by 0.35 eV on average.", "Coordinates of k are in the reciprocal axes of the conventional cell."], "caution": "Some of these results are doubtful; see the notes after them.", "structure": {"cell": {"a": 5.328, "b": 4.056, "c": 6.439, "beta": 89.97}, "sites": [["Ru", "1a", 0, 0, 0], ["Os", "1h", 0.5, 0.5, 0.5], ["Te", "2m", 0.2213, 0, 0.633], ["Te", "2n", 0.2792, 0.5, 0.1329]], "relaxed_in": "r²SCAN", "starting_structure": "a calculated one from the Open Quantum Materials Database"}, "values": {"refractive_index_at_long_wavelengths": 3.93, "electronic_permittivity": 15.4, "refractive_index_at_589_nm": 4.87, "refractive_index_at_589_nm_by_polarisation": {"along b": 4.47, "at 19° from c": 4.7, "at 19° from a": 5.41}, "birefringence_at_long_wavelengths": 0.364, "birefringence_at_589_nm": 0.94, "abbe_number": null, "onset_of_direct_absorption_at_1_per_μm_eV": 1.74, "onset_above_band_gap_eV": 0.7, "onset_of_direct_absorption_at_10_per_μm_eV": 1.86, "direct_absorption_at_589_nm_per_μm": 19, "efficiency_of_an_ideal_solar_cell_0.5_μm_thick_by_direct_absorption_percent": 15.3}, "ground_state": {"method": "r²SCAN", "program": "dft", "energy_above_hull_meV_per_atom": 0, "magnetic_order": "none"}, "notes_on_the_results": {"notes": ["Every transition is moved up by 0.40 eV, which makes the least direct gap 1.56 eV, as in HSE06. The band gap in HSE06 is 1.05 eV, and without phonons nothing is absorbed between the two.", "The transition across r²SCAN's least direct gap, at a point near k = (0.05, 0, 0.31), is weak: its Kane energy 2|p|²/m is 0.06 eV, as a mean over polarisations. The first transition at that point whose mean Kane energy is 1 eV or more lies 0.60 eV higher.", "Some polarisation reaches 1 per μm at 1.65 eV, and at 1.78 eV all of them do, a spread of 0.13 eV. The first polarisation lies along b and the last at 20° from c, 90° apart.", "Up to 9 eV, the mean ε₂, smoothed by 0.1 eV, has a peak of 22 at 3.7 eV.", "Light of 589 nm lies above the direct gap, so the index there is the real part of a complex one, which we haven't tested and which can change fast with the wavelength. The mean index rises by 0.0936 from 656 to 486 nm, for an Abbe number of 41.3, which doesn't count, since the crystal absorbs at or near those wavelengths.", "Sunlight (AM1.5G) offers 45.8 mA/cm² above the band gap of 1.05 eV, of which a film 500 nm thick on a mirror, with no reflection at its front, absorbs 22.6 by direct transitions. With only the radiative loss of a perfect absorber with that gap, a film's efficiency would be 15.3%. With so indirect a gap a real film also absorbs with a phonon's help, as silicon does, and could be far more efficient.", "Spin–orbit coupling, which is left out, narrows the band gap by 0.06 eV, but hardly changes the least direct one.", "The remaining notes are on the crystal's structure and ground state.", "Without spin–orbit coupling, a narrow gap in r²SCAN of a compound of Sb, Te, Hg or Tl can be too wide as well as too narrow."]}, "run_times": {"this_property": ["HSE06 single point with band energies (6 atoms, 120 k-points, bands at 8 k-points): 15 s on 16 vCPUs (AMD EPYC).", "HSE06 single point (6 atoms, 120 k-points): 12 s on 16 vCPUs (AMD EPYC).", "r²SCAN single point with independent-particle optics (6 atoms, 240 k-points, 120-point k-mesh for the optics, 85 bands, k·p interpolation between the k-points): 51 s on 4 vCPUs (Intel Xeon).", "r²SCAN single point with independent-particle optics (6 atoms, 240 k-points, 1 k-point for the optics, 20 empty bands): 25 s on 4 vCPUs (Intel Xeon).", "Together these used 12 vCPU-minutes."]}}